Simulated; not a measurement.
{"formula": "LaMg4Cu", "space_group": "P-62m", "property": "electric field gradients and quadrupole couplings", "method": {"name": "r²SCAN", "program": "dft", "known_error": "In our tests on 74 crystals, 83 quadrupole couplings of various elements lay typically 10% from the measured ones, and within 25% four times in five, though small ones can be far off."}, "notes": ["The gradients are for atoms at rest. Vzz is the tensor's principal value of largest size. A coupling is the size of eQVzz/h, for the isotope's tabulated quadrupole moment Q (Stone, IAEA, INDC(NDS)-0833, 2021). A site's number counts its element's sites in the structure's order."], "caution": "Some of these results are doubtful; see the notes after them.", "structure": {"cell": {"a": 10.294, "c": 4.562}, "sites": [["La", "3f", 0.4067, 0, 0], ["Mg", "3f", 0.748, 0, 0], ["Mg", "3g", 0.1646, 0, 0.5], ["Mg", "6k", 0.1838, 0.7035, 0.5], ["Cu", "1a", 0, 0, 0], ["Cu", "2c", "1/3", "2/3", 0]], "relaxed_in": "r²SCAN", "starting_structure": "a calculated one from the Materials Project"}, "values": {"sites": {"La": {"Vzz_1e21_V_per_m2": -6.96, "asymmetry": 0.63, "isotope": "139La", "quadrupole_coupling_size_MHz": 34.7, "highest_NQR_line_MHz": 7.12}, "Mg1": {"Vzz_1e21_V_per_m2": -0.85, "asymmetry": 0.28, "isotope": "25Mg", "quadrupole_coupling_size_MHz": 4.08, "highest_NQR_line_MHz": 1.21}, "Mg2": {"Vzz_1e21_V_per_m2": 1.08, "asymmetry": 0.16, "isotope": "25Mg", "quadrupole_coupling_size_MHz": 5.18, "highest_NQR_line_MHz": 1.55}, "Mg3": {"Vzz_1e21_V_per_m2": 0.47, "asymmetry": 0.03, "isotope": "25Mg", "quadrupole_coupling_size_MHz": 2.25, "highest_NQR_line_MHz": 0.675}, "Cu1": {"Vzz_1e21_V_per_m2": -1.26, "asymmetry": 0.0, "Vzz_axis": "along c", "isotope": "63Cu", "quadrupole_coupling_size_MHz": 6.69, "highest_NQR_line_MHz": 3.35}, "Cu2": {"Vzz_1e21_V_per_m2": -2.03, "asymmetry": 0.0, "Vzz_axis": "along c", "isotope": "63Cu", "quadrupole_coupling_size_MHz": 10.8, "highest_NQR_line_MHz": 5.41}}}, "ground_state": {"method": "r²SCAN", "program": "dft", "energy_above_hull_meV_per_atom": 11, "magnetic_order": "none"}, "notes_on_the_results": {"notes": ["By Löwdin's projections, Cu1's d orbitals hold 9.86 electrons, and dxy + dx²−y² − (dxz + dyz)/2 − dz² is 0.00, with z along the axis of Vzz; Cu2's d orbitals hold 9.80 electrons, and dxy + dx²−y² − (dxz + dyz)/2 − dz² is −0.01, with z along the axis of Vzz. These counts move charge from anions to cations, so they compare only between sites with like neighbours, and to about 0.03 electron. A positive imbalance makes Vzz more positive, but uneven p orbitals, which aren't counted, often outweigh it.", "At La, Mg1, Mg2 and Mg3, a coarser mesh of k-points may change the gradient by up to a quarter, or by 0.04 × 10²¹ V/m² where it is small.", "The remaining notes are on the crystal's structure and ground state.", "Learned potentials relaxed some other structures of this formula and put them higher, and DFT didn't calculate them, so one may still be lower."]}, "run_times": {"this_property": ["r²SCAN single point with electric field gradients, 2 runs (18 atoms): 17 s (275 k-points) and 33 s (686 k-points) on 16 vCPUs (AMD EPYC).", "r²SCAN single point (18 atoms, 275 k-points): 27 s on 16 vCPUs (AMD EPYC).", "Together these used 21 vCPU-minutes."]}}